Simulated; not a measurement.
{"formula": "CaTe2", "space_group": "I4/mcm", "property": "Seebeck coefficient against doping and temperature", "of": {"carriers": "electrons"}, "method": {"name": "Boltzmann equation at a constant relaxation time, on HSE06's bands with spin–orbit coupling, as our own script fitted them to its levels and r²SCAN's", "program": "The DFT code and BoltzTraP2 26.3.1", "known_error": "In our tests on 16 doped crystals with gaps under 1 eV in r²SCAN, it missed 66 measured coefficients by 20 μV/K in the median, and nine in ten by under 70."}, "notes": ["Each mass is that of one parabolic band with as many electrons and the same conductivity or Seebeck coefficient. Those are of the electrons alone, and count the undoped crystal's own among them.", "The values without an axis are for grains of all orientations side by side.", "While one sign of carrier conducts, the coefficient depends on how the relaxation time changes with energy, and not on its length. The second set of values has scattering in proportion to the density of states, which in doped crystals missed measurements by more, nearly always falling short, and sometimes had the wrong sign.", "Doping only moves the Fermi level in the static crystal's bands, which is crude at 10²¹ per cm³. Phonon drag and polarons are left out, and whether the crystal can be so doped or so heated isn't calculated."], "caution": "Some of these results are doubtful; see the notes after them.", "structure": {"cell": {"a": 6.855, "c": 7.898}, "sites": [["Ca", "4a", 0, 0, 0.25], ["Te", "8h", 0.1438, 0.6438, 0]], "relaxed_in": "r²SCAN+rVV10", "starting_structure": "a calculated one from the Alexandria database"}, "values": {"net_doping_per_cm3": [1e+18, 1e+19, 1e+20, 1e+21], "seebeck_coefficient_microvolt_per_K": {"300 K": [-620, -423, -236, -104], "600 K": [-608, -536, -342, -164], "900 K": [-93, -431, -385, -195]}, "seebeck_coefficient_with_scattering_by_density_of_states_microvolt_per_K": {"300 K": [-544, -347, -161, -45], "600 K": [190, -434, -269, -123], "900 K": [326, 217, -305, -175]}, "seebeck_coefficient_by_axis_microvolt_per_K": {"a": {"300 K": [-621, -424, -238, -105], "600 K": [-615, -537, -344, -165], "900 K": [-108, -438, -386, -195]}, "c": {"300 K": [-597, -399, -212, -81], "600 K": [-454, -505, -314, -143], "900 K": [137, -257, -360, -178]}}, "conductivity_over_relaxation_time_1e18_per_ohm_m_s": {"300 K": [0.067, 0.66, 6.6, 60], "600 K": [0.07, 0.6, 5.9, 56], "900 K": [0.48, 0.71, 5.5, 52]}, "conductivity_over_relaxation_time_by_axis_1e18_per_ohm_m_s": {"a": {"300 K": [0.095, 0.95, 9.4, 86], "600 K": [0.1, 0.86, 8.6, 81], "900 K": [0.67, 1.0, 7.9, 76]}, "c": {"300 K": [0.0095, 0.095, 0.9, 6.2], "600 K": [0.0089, 0.068, 0.66, 5.4], "900 K": [0.087, 0.086, 0.54, 4.8]}}, "undoped_seebeck_coefficient_microvolt_per_K": {"300 K": 39, "600 K": -18, "900 K": -31}, "undoped_seebeck_coefficient_with_scattering_by_density_of_states_microvolt_per_K": {"300 K": 918, "600 K": 479, "900 K": 324}, "undoped_seebeck_coefficient_by_axis_microvolt_per_K": {"a": {"300 K": 12, "600 K": -36, "900 K": -46}, "c": {"300 K": 388, "600 K": 243, "900 K": 178}}, "undoped_conductivity_over_relaxation_time_1e18_per_ohm_m_s": {"300 K": 4.6e-05, "600 K": 0.04, "900 K": 0.48}, "undoped_conductivity_over_relaxation_time_by_axis_1e18_per_ohm_m_s": {"a": {"300 K": 6.4e-05, "600 K": 0.056, "900 K": 0.68}, "c": {"300 K": 9.8e-06, "600 K": 0.008, "900 K": 0.093}}, "undoped_carriers_of_each_sign_per_cm3": {"300 K": 300000000000000.0, "600 K": 2.8e+17, "900 K": 3.6e+18}, "fermi_level_above_the_conduction_band_bottom_eV": {"300 K": [-0.12, -0.06, 0.01, 0.12], "600 K": [-0.3, -0.18, -0.06, 0.09], "900 K": [-0.4, -0.32, -0.15, 0.05]}, "conductivity_mass_in_electron_masses": {"300 K": [0.42, 0.42, 0.43, 0.47], "600 K": [0.47, 0.47, 0.48, 0.51], "900 K": [0.51, 0.51, 0.52, 0.54]}, "seebeck_mass_in_electron_masses": {"300 K": [2.7, 2.7, 2.8, 3.8], "600 K": [3.3, 3.3, 3.3, 3.5], "900 K": [3.1, 3.1, 3.1, 3.1]}, "highest_power_factor_over_relaxation_time_1e10_W_per_m_K2_s": {"300 K": 64, "600 K": 150, "900 K": 200}, "doping_at_that_power_factor_per_cm3": {"300 K": 1e+21, "600 K": 1e+21, "900 K": 1e+21}, "seebeck_coefficient_at_that_power_factor_microvolt_per_K": {"300 K": -104, "600 K": -164, "900 K": -195}, "gap_of_these_bands_eV": 0.58}, "ground_state": {"method": "r²SCAN+rVV10", "program": "dft", "energy_above_hull_meV_per_atom": 46, "magnetic_order": "none"}, "notes_on_the_results": {"notes": ["The bands are r²SCAN's, corrected by a fit to HSE06's own levels at 44 k-points. Near the edges the fit misses a point that is left out of it by about 6 meV, on average.", "The bands have a gap of 0.58 eV, against a gap of 0.27 eV in r²SCAN with spin–orbit coupling.", "Within 0.3 eV of their bottom, the conduction bands have minima at a point near k = (0.27, 0.27, 0) (4 valleys) and at the zone-boundary point k = (0.5, 0.5, 0) (2 valleys, 0.16 eV higher). Here k is in the reciprocal axes of the conventional cell. Valleys with a barrier of under 15 meV between them count as one. Where two bands cross, the interpolation can make the crossing look like a valley.", "The sums count the calculated bands' states within 1.2 eV of the band edges, with BoltzTraP2's limit on the Fermi function's argument (fd._FD_XMAX) set to 60. For the second set, our script finds the mean squared velocity at each energy in bins of 0.005 meV, on up to eight randomly shifted k-meshes.", "BoltzTraP2 interpolated the bands from 438 k-points that symmetry leaves distinct, and misses further points near the edges by about 1 meV. As a check, the sums were repeated with those further points in the interpolation, with other random shifts. That changes the given tables of Seebeck coefficients and conductivities by 2% or less, with a coefficient's size taken as at least 86 μV/K and at most 500.", "The undoped crystal's own electrons and holes change the coefficient by 10 μV/K or more up to 10¹⁸ per cm³ at 600 K and up to 10¹⁹ at 900 K, and the second set's often at heavier doping and lower temperature too. Those values hang on the gap, and on giving electrons and holes the same relaxation time.", "The undoped values hang on the gap, and the coefficient above all on the assumption that electrons and holes have the same relaxation time. At 600 and 900 K the two sets disagree even in its sign, so the bands alone don't settle it. At 300 K they hold only for a perfect crystal, since a real one's defects can outnumber so few carriers.", "The highest power factor is sought among the dopings of 10¹⁷ to 10²¹ per cm³ that give the coefficient the carriers' own sign, and leave the Fermi level within 0.5 eV of the gap. At 300, 600 and 900 K it is still rising at one of those limits.", "The remaining notes are on the crystal's structure and ground state.", "Learned potentials relaxed some other structures of this formula and put them higher, and DFT didn't calculate them, so one may still be lower.", "In r²SCAN+rVV10, a gap as narrow as this crystal's is often half the real one, or less."]}, "run_times": {"this_property": ["r²SCAN single point, 2 runs (6 atoms): 5 s (75 k-points) and 8 s (192 k-points) on 4 vCPUs (AMD EPYC).", "r²SCAN single point with band energies, 3 runs (6 atoms, 5×5×5 k-mesh): from 9 s (bands at 34 k-points) to 15 s (bands at 95 k-points) on 4 vCPUs (AMD EPYC), summing to 34 s.", "r²SCAN+SOC single point with band energies, 5 runs (6 atoms, 5×5×5 k-mesh): from 5 s (bands at 27 k-points) to 36 s (bands at 152 k-points) on 16 vCPUs, summing to 1.9 min.", "r²SCAN+SOC single point with band energies, 2 runs (6 atoms, 5×5×5 k-mesh, bands at 6 k-points): 14 to 19 s each on 4 vCPUs (Intel Xeon).", "Gaussian-process model of a hybrid's correction to the bands, 3 runs: 1 to 2 s each on 4 vCPUs (Intel Xeon), summing to 4 s.", "HSE06+SOC single point with band energies, 2 runs (6 atoms, 3×3×3 k-mesh, light settings): 31 s (bands at 17 k-points) and 34 s (bands at 21 k-points) on 16 vCPUs (AMD EPYC).", "BoltzTraP2, band interpolation and Boltzmann transport, 2 runs (6 atoms, 3 bands): 17 s (438 irreducible k-points) and 17 s (478 irreducible k-points) on 4 vCPUs (Intel Xeon).", "BoltzTraP2, band interpolation and search for valleys (6 atoms, 3 bands, 438 irreducible k-points): 9 s on 4 vCPUs (Intel Xeon).", "Together these used 57 vCPU-minutes."]}}